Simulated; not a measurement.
{"formula": "Y6RhZn5", "space_group": "Cmmm", "property": "orbital make-up of the electronic states", "method": {"name": "r²SCAN, with Löwdin's projections of the states", "program": "our DFT code", "known_error": "In our tests on 61 crystals, our DFT code and VASP agreed within 0.05 eV on a centre and 1 point on a share nine times in ten, but another choice of orbitals often changes a share by 10 to 60% of itself, and typically moves a centre by 0.1 eV, or by 0.3 for an early metal's d and 0.7 for a metal's p."}, "notes": ["Our DFT code projects the states on free atoms' orbitals, made orthogonal by Löwdin's method, and our own script averages over energy, so counts and shares are approximate.", "A shell's centre is the mean energy of the middle 80% of its filled states, over all its element's atoms, and its marks are the means around their 10% and 90% points. Its count includes its share of the bonds, so a formally empty shell has one too.", "In our tests against measurement (in arXiv:1505.05245 and arXiv:2007.11150), r²SCAN put the d states of Zn and Cd 1.6 to 3.2 eV too high.", "Energies are from the Fermi level, and states are counted down to −12 eV, or −17 for Y 4d and Zn 3d. A shell may have gaps between its marks, so its centre is a mean and needn't be a level. Weight in a distant band can pull a mark far out, and the centre too.", "Densities of states are of both spins, and are converged to about 5%, except beside narrow peaks and in dips. Those at the Fermi level are averaged over about 0.1 eV, so beside a steep edge they take in its tail.", "The rest of the states lies in shells that aren't named, such as most elements' outer s, or in no orbital, as between the atoms. Most metals' empty p shells aren't projected on, so their neighbours' counts and shares take in part of that weight.", "The d shell of Y is wide enough to take in part of the neighbours' states, so its weight in the filled states and at the Fermi level can be too high."], "structure": {"cell": {"a": 5.001, "b": 14.984, "c": 7.069}, "sites": [["Y", "4k", 0, 0, 0.2427], ["Y", "8n", 0, 0.3375, 0.2464], ["Rh", "2b", 0.5, 0, 0], ["Zn", "2c", 0.5, 0, 0.5], ["Zn", "4i", 0, 0.1725, 0], ["Zn", "4j", 0, 0.1686, 0.5]], "relaxed_in": "r²SCAN", "starting_structure": "a calculated one from the Alexandria database"}, "values": {"filled_shells": {"Y 4d": {"electrons_per_atom": 2.4, "centre_eV": -1.87, "lower_mark_eV": -4.7, "upper_mark_eV": -0.3}, "Rh 4d": {"electrons_per_atom": 8.4, "centre_eV": -2.44, "lower_mark_eV": -2.9, "upper_mark_eV": -1.6}, "Zn 3d": {"electrons_per_atom": 9.9, "centre_eV": -7.26, "lower_mark_eV": -7.4, "upper_mark_eV": -7.1}}, "states_at_the_fermi_level_per_eV_per_atom": 0.64, "mean_states_per_eV_per_atom_in_ranges_from_the_fermi_level": {"−1.5 to 0 eV": 0.64, "−0.3 to 0 eV": 0.57, "0 to 0.3 eV": 0.68, "0 to 1.5 eV": 0.68}, "shares_at_the_fermi_level_percent": {"Y 4d": 67, "Rh 4d": 3, "Zn 3d": 1, "the rest": 30}, "states_at_the_fermi_level_per_eV_per_atom_of_its_element": {"Y 4d": 0.85, "Rh 4d": 0.2, "Zn 3d": 0.013}}, "ground_state": {"method": "r²SCAN", "program": "our DFT code", "energy_above_hull_meV_per_atom": 0, "magnetic_order": "none"}, "notes_on_the_results": {"notes": ["Within 1.5 eV of the Fermi level the density of states, per eV and atom and averaged over about 0.1 eV, is highest (1.09) at the upper end of that range. Within 1.5 eV of the Fermi level it is lowest (0.50) at +0.65 eV."]}, "run_times": {"this_property": ["Our DFT code, r²SCAN single point with density of states (12 atoms, 320 k-points, 1,960-point k-mesh for the density of states): 56 s on 16 vCPUs (AMD EPYC)."]}}